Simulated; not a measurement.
{"formula": "KSb4F13", "space_group": "I-4", "property": "lattice thermal conductivity", "of": {"temperature_K": 300}, "method": {"name": "the phonons' Boltzmann equation with three-phonon, four-phonon and isotope scattering, and wave-like tunnelling between branches, on forces from r²SCAN", "program": "The DFT code, phono3py 4.13 and FourPhonon 1.3, with our own scripts for the force constants", "known_error": "In our tests near 300 K, some in PBEsol, crystals that were too anharmonic for this method or had imaginary modes came out at 0.3 to 4 times the measured value."}, "notes": ["The crystal is taken as perfectly ordered, and any mixing of its elements on one kind of site, as in a solid solution, would usually lower the conductivity, and greatly if their masses differ widely.", "An element's sites are numbered in the order in which the structure lists them.", "Wavevectors q are in the reciprocal axes of the conventional cell.", "The values leave out spin–orbit coupling.", "The remaining notes are on the crystal's structure and ground state.", "The gap of a halide in r²SCAN is typically 25 to 35% too narrow, by our tests."], "caution": "Some of these results are doubtful; see the notes after them.", "structure": {"cell": {"a": 9.551, "c": 6.371}, "sites": [["K", "2a", 0, 0, 0], ["Sb", "8g", 0.0241, 0.2979, 0.497], ["F", "2c", 0, 0.5, 0.25], ["F", "8g", 0.0709, 0.8501, 0.6633], ["F", "8g", 0.0846, 0.3675, 0.9032], ["F", "8g", 0.0959, 0.7701, 0.2713]], "relaxed_in": "r²SCAN", "starting_structure": "a calculated one from the Materials Project"}, "values": {"conductivity_W_per_m_K": null}, "ground_state": {"method": "r²SCAN", "program": "dft", "energy_above_hull_meV_per_atom": 0, "magnetic_order": "none"}, "notes_on_the_results": {"notes": ["The conductivity isn't settled, since at 300 K the calculated widths of its phonons are on average 14.3% of their frequencies, and we trust this perturbation theory only up to 8%. The fitted force constants give no imaginary phonon.", "The solution itself came to 0.55 W/(m K), as a mean over directions. That and the figures below may be far off, and count as no values. In our tests, crystals that were too anharmonic mostly came out at 0.4 to 0.9 times their measured conductivities, but CuI at 4 times. The force constants were fitted to the forces in 78 randomly displaced supercells, with Born charges found by perturbation theory with r²SCAN.", "By direction, the solution came to 0.55 W/(m K) in the plane of a and b, and 0.55 along c.", "The heat capacity is 2.24 MJ/(m³ K). In displacements as large as classical thermal motion's, the cubic forces are 18% of the harmonic ones. The strongest bonds set that figure, which says little of a loosely held atom. Over all the modes, most of which carry little heat, the phonons' widths are on average 14.3% of their frequencies. Four-phonon collisions make 29% of the scattering of those that carry the heat.", "Half of the heat is carried by phonons below 29 cm⁻¹, and nine tenths below 260, in a spectrum that reaches 581 and whose widest gap runs from 306 to 452. Half is carried by free paths of over 1.7 nm, in modes that hold 0.60% of the heat capacity. Half is carried by phonons that are faster than 1.5 km/s, and half by those that live longer than 1.2 ps. These medians follow whichever modes still carry the heat, so more scattering can raise them.", "By frequency, in steps of 50 cm⁻¹ from zero, the shares of the heat are 65, 10, 7, 5, 3, 4, 0, 0, 0 and 3%, with 4% above 500. By branch, counted from the lowest at each wavevector, the first 6 carry 15, 28, 20, 2, 2 and 1%, and the other 48 together 31%.", "These are the 8 modes with the largest shares of the heat on this mesh of 350 wavevectors, each with its number of equivalent wavevectors, its frequency, speed and lifetime, and their joint share: branch 2 at q = (1/5, 0, 1/7), ×8, 18 cm⁻¹, 1.7 km/s, 5.8 ps, 6.6%; branch 3 at q = (1/5, 0, 0), ×4, 20 cm⁻¹, 2.7 km/s, 4.0 ps, 6.4%; branch 2 at q = (1/5, 0, 0), ×4, 12 cm⁻¹, 1.6 km/s, 8.2 ps, 4.8%; branch 3 at q = (0, 0, 1/7), ×2, 25 cm⁻¹, 3.2 km/s, 3.9 ps, 4.7%; branch 3 at q = (1/5, 0, 1/7), ×8, 30 cm⁻¹, 2.5 km/s, 1.5 ps, 3.4%; branch 2 at q = (1/5, 1/5, 1/7), ×8, 22 cm⁻¹, 1.7 km/s, 3.2 ps, 3.2%; branch 2 at q = (1/5, 1/5, 0), ×4, 16 cm⁻¹, 1.8 km/s, 5.0 ps, 3.1%; branch 1 at q = (1/5, 0, 0), ×4, 9 cm⁻¹, 1.7 km/s, 4.8 ps, 3.0%. The modes nearest Γ also stand for the longer waves that the mesh misses, so their shares, and those of the lowest frequencies, depend on the mesh. The four-phonon rates are sampled at random, so the lifetime and share of a mode that is scattered mostly that way can be far off.", "It would be 11% higher without four-phonon scattering, the same with one isotope of each element, and the same by relaxation times, which treat every collision as resisting the flow. Tunnelling between modes gives 75% of it, or 0.41 W/(m K), which is left out of the shares of the heat above. Our own correction for the longest sound waves, which phono3py's mesh samples poorly, gives 4% of the conductivity. In grains of 100 nm, whose walls scatter every phonon, it is 0.54 W/(m K), or 98% as much. That includes 0.41 W/(m K) of tunnelling, which was calculated again with the walls' scattering added to the modes' widths. Of the heat in those grains, tunnelling aside, half is carried below 30 cm⁻¹ and nine tenths below 271, and the lowest three branches carry 61%. Tunnelling isn't calculated again for the mean values without four-phonon scattering and with one isotope of each element, but is held at 0.41 W/(m K).", "By the fitted force constants, the lowest optical mode at Γ is 52 cm⁻¹, with 60% of its kinetic energy on Sb and 37% on F (14% on F1 and 12% on F3); and the lowest mode of the waves that double the cell, at q = (1/2, 1/2, 0), is 27 cm⁻¹, with 68% of its kinetic energy on Sb and 28% on F. Under 40 cm⁻¹ the fit can be off by tens of cm⁻¹, and can hide a weak instability. A mode can be low because its atoms are heavy, so these shares needn't show which atom is held most loosely.", "At 300 K its phonons are strongly damped. Heat then also shifts their frequencies, which is left out, and can change the value by a third or more.", "A separate calculation of its harmonic spectrum, by frozen waves, found no imaginary mode at its own wavevectors."]}, "run_times": {"this_property": ["Drawing of randomly displaced supercells: 2 s on 4 vCPUs (AMD EPYC).", "r²SCAN single point, 70 runs: from 7 s (54 atoms, 2×2×2 k-mesh) to 23 s (90 atoms, 2×2×2 k-mesh) on 16 vCPUs (AMD EPYC), summing to 14 min.", "r²SCAN single point, 12 runs: from 16 s to 21 s (both of those: 54 atoms, 4 k-points) on 4 vCPUs (AMD EPYC), summing to 3.6 min.", "r²SCAN DFPT permittivity and Born charges with their ground state (18 atoms, 32 k-points, further k-points of its own for the field's response): 13 s on 16 vCPUs (AMD EPYC).", "phono3py and FourPhonon, phonon Boltzmann transport with three-phonon scattering and randomly sampled four-phonon processes, after a fit of force constants to given forces (18 atoms, 350 three-phonon q-points): 5.4 min on 16 vCPUs (Intel Xeon).", "Together these used 5.3 vCPU-hours."]}}